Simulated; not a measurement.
{"formula": "Ni2TiO4", "space_group": "Fd-3m", "property": "surface energy and band edges", "of": {"face": "(1 1 1)", "termination": "half a plane of Ni, with 4 O at 1.19 Å beneath it as cut"}, "method": {"name": "r²SCAN+U (U = 2.4 eV on Ni and 1.4 eV on Ti) on a slab", "program": "dft", "known_error": "Magnets with a gap are untested, and on ten faces of other crystals ionisation energies were on average 0.8 eV too low in r²SCAN and 0.4 eV off in HSE06, and up to 1.7 and 1.1 too low. No slab in those tests had a U."}, "notes": ["The slab was started in the crystal's magnetic order, and no other was tried at the face.", "The band edges are the crystal's own, and leave out the face's states in the gap.", "The moments are sizes, for each element's outermost atoms, however deep those lie. Each is within a sphere whose radius is about 0.4 of its atom's shortest bond, so a change in that bond at the face changes the value by that alone.", "The cut leaves half of one plane on each side, and a face that ends in a whole plane can have very different values.", "The cut breaks 29.8 Ni–O (2.07 Å) bonds per nm², for the two new faces together.", "With a U, the d or f electrons at a face may have several states, and no other was sought.", "The slab is bare and stoichiometric. A learned potential (PET-OMat) chose its cut and starting positions, from which r²SCAN+U relaxed it, with its middle held. A reconstruction may have been missed.", "The remaining notes are on the crystal's structure and ground state.", "In our tests on oxides of divalent Mn or Ni, the gap in r²SCAN with a U was mostly too narrow, by up to 1.8 eV.", "r²SCAN+U can choose the wrong magnetic order, or give one to a crystal that really has none."], "structure": {"origin_choice": 2, "cell": {"a": 8.352}, "sites": [["Ni", "16c", 0, 0, 0], ["Ti", "8b", 0.375, 0.375, 0.375], ["O", "32e", 0.2477, 0.2477, 0.2477]], "relaxed_in": "r²SCAN+U (U = 2.4 eV on Ni and 1.4 eV on Ti)", "starting_structure": "a calculated one from the Alexandria database", "slab": {"atoms": 140, "thickness_A": 24.1, "surface_cell": {"a": 5.91, "b": 10.23, "gamma": 90.0}}}, "values": {"surface_energy_J_per_m2": 2.04, "ionisation_energy_eV": 4.47, "electron_affinity_eV": 1.56, "gap_at_face_eV": 1.57, "empty_surface_states_below_conduction_bottom_eV": 1.34, "tensile_surface_stress_averaged_over_directions_N_per_m": -1.6, "outer_atoms_move_out_from_slab_middle_A": {"Ni": {"least": -0.48, "greatest": -0.35}}, "moment_within_spheres_of_topmost_atoms_μB": {"Ni": 1.53}, "their_moment_within_spheres_in_the_crystal_μB": {"Ni": 1.69}}, "ground_state": {"method": "r²SCAN+U", "program": "dft", "energy_above_hull_meV_per_atom": 3, "magnetic_order": "ferromagnetic"}, "notes_on_the_results": {"notes": ["A calculation of the band edges in HSE06 failed.", "The remaining notes are on the crystal's structure and ground state.", "The gap depends on the magnetic order: on the k-points of the final runs in r²SCAN+U, an order with opposed spins at +0.7 meV per Ni has a gap about 0.3 eV wider than the given order's."]}, "run_times": {"this_property": ["The learned potential PET-OMat, first guess at the structure, which DFT may not use (14 atoms): 7 s on 4 vCPUs (Intel Xeon).", "The learned potential PET-OMat, screening and relaxations of candidate slabs, 4 runs: from 98 s (at most 96 atoms, 1 face) to 5.3 min (at most 96 atoms, 7 faces) on 16 vCPUs, summing to 13 min.", "r²SCAN+U relaxation in a fixed cell, 8 runs (spin-polarised, cell with vacuum): from 45 s (42 atoms, 9 k-points, 6 steps) to 5.5 min (140 atoms, 6 k-points, 5 steps) on 16 vCPUs (AMD EPYC), summing to 19 min.", "r²SCAN+U single point, 12 runs (spin-polarised, cell with vacuum): from 26 s (42 atoms, 9 k-points) to 5.4 min (140 atoms, 8 k-points) on 16 vCPUs (AMD EPYC), summing to 21 min.", "r²SCAN+U single point, 3 runs (spin-polarised): from 12 s (14 atoms, 108 k-points) to 20 s (28 atoms, 40 k-points) on 4 vCPUs (AMD EPYC), summing to 51 s.", "r²SCAN+U single point with band energies, 4 runs (spin-polarised, cell with vacuum): from 4.1 min (70 atoms, 16 k-points, bands at 28 k-points) to 12 min (140 atoms, 8 k-points, bands at 18 k-points) on 16 vCPUs (AMD EPYC), summing to 26 min.", "r²SCAN+U single point with band energies (14 atoms, 4×4×4 k-mesh, bands at 1 k-point, spin-polarised): 8 s on 4 vCPUs (AMD EPYC).", "HSE06 single point (14 atoms, 4×4×4 k-mesh, spin-polarised): 14 s on 16 vCPUs (AMD EPYC).", "HSE06 single point, 3 runs (spin-polarised, cell with vacuum): from 34 min (42 atoms, 9 k-points) to 2.0 h (56 atoms, 6 k-points) on 16 vCPUs (AMD EPYC), summing to 4.1 h.", "HSE06 single point, unfinished (84 atoms, 6 k-points, spin-polarised, cell with vacuum): 5.0 h on 32 vCPUs (AMD EPYC).", "Together these used 246 vCPU-hours.", "These runs were for 4 cuts of its faces together."]}}